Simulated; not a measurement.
{"formula": "Ba2VSe4", "space_group": "P2_1/m", "property": "surface energy and work function", "of": {"face": "(0 1 0)", "termination": "Se, with Ba2VSe2 at 1.78 Å beneath it as cut"}, "method": {"name": "r²SCAN+rVV10 on a slab", "program": "dft", "known_error": "In our r²SCAN tests on four faces of Fe and Ni, work functions were 0.25 to 1.0 eV too low, and Fe's mean surface energy matched measurement; other magnets' are untested."}, "notes": ["The slab was started in the crystal's magnetic order, and no other was tried at the face.", "The surface stress is rough: in our test on one face of a metal, it went from 0.8 to 1.9 N/m with the mesh and the thickness.", "The moments are sizes, for each element's outermost atoms, however deep those lie. Each is within a sphere whose radius is about 0.4 of its atom's shortest bond, so a change in that bond at the face changes the value by that alone.", "The cut isn't flat, but goes round some atoms.", "The cut breaks 13.1 Ba–Se (3.32 to 3.59 Å) bonds per nm², for the two new faces together.", "The slab is bare and stoichiometric. A learned potential (PET-OMat) chose its cut and starting positions, from which r²SCAN+rVV10 relaxed it. A reconstruction may have been missed, and no other thickness was tried.", "The remaining notes are on the crystal's structure and ground state.", "r²SCAN+rVV10 can choose the wrong magnetic order, or give one to a crystal that really has none."], "caution": "The crystal's structure or ground state is in some doubt; see the notes after the results.", "structure": {"cell": {"a": 6.949, "b": 6.888, "c": 9.328, "beta": 109.42}, "sites": [["Ba", "2e", 0.1964, 0.25, 0.4156], ["Ba", "2e", 0.2907, 0.25, 0.9617], ["V", "2e", 0.7013, 0.25, 0.7863], ["Se", "2e", 0.862, 0.25, 0.0511], ["Se", "2e", 0.9182, 0.25, 0.6407], ["Se", "4f", 0.477, 0.5083, 0.7203]], "relaxed_in": "r²SCAN+rVV10", "starting_structure": "a calculated one from the Alexandria database", "slab": {"atoms": 56, "thickness_A": 13.8, "surface_cell": {"a": 6.95, "b": 17.61, "gamma": 87.6}}}, "values": {"surface_energy_J_per_m2": 0.42, "work_function_eV": 4.29, "tensile_surface_stress_averaged_over_directions_N_per_m": 0.1, "outer_atoms_move_out_from_slab_middle_A": {"Se": -0.03}, "moment_within_spheres_of_topmost_atoms_μB": {"V": 0.59}, "their_moment_within_spheres_in_the_crystal_μB": {"V": 0.96}}, "ground_state": {"method": "r²SCAN+rVV10", "program": "dft", "energy_above_hull_meV_per_atom": 3, "magnetic_order": "ferromagnetic", "kind_of_order_is_decided_in_this_method": false}, "notes_on_the_results": {"notes": ["The remaining notes are on the crystal's structure and ground state.", "The magnetic order is undecided, since an order that lay near or below parallel spins in rougher runs has no final run on this structure.", "A distortion to a lower symmetry shifts atoms by up to 0.01 Å, which is averaged out in the structure that is given.", "Calculated moments can open a gap as narrow as this crystal's in one that is really a metal, as r²SCAN's do in TaSe₂, though a real gap may also be wider."]}, "run_times": {"this_property": ["The learned potential PET-OMat, first guess at the structure, which DFT may not use (28 atoms): 11 s on 4 vCPUs (Intel Xeon).", "The learned potential PET-OMat, screening and relaxations of candidate slabs, 3 runs (at most 96 atoms): from 82 s (1 face) to 3.5 min (12 faces) on 16 vCPUs, summing to 6.5 min.", "r²SCAN+rVV10 relaxation in a fixed cell, 3 runs (56 atoms, spin-polarised, cell with vacuum): from 4.8 min (18 k-points, 5 steps) to 7.3 min (16 k-points, 5 steps) on 16 vCPUs (AMD EPYC), summing to 19 min.", "r²SCAN+rVV10 single point, 6 runs (spin-polarised): from 3.7 min (28 atoms, 275 k-points) to 7.2 min (56 atoms, 32 k-points, cell with vacuum) on 16 vCPUs (AMD EPYC), summing to 30 min.", "Together these used 15 vCPU-hours.", "These runs were for 3 cuts of its faces together."]}}